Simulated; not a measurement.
{"formula": "Ti6ZnBi", "space_group": "P-6m2", "property": "relaxed structure and formation energy", "method": {"name": "r²SCAN", "program": "our DFT code", "known_error": "On alloys and other crystals with few anions or none in our tests, it missed measured formation enthalpies by 0.05 eV per atom and volumes by 1.5% on average. Its competing phases and elements may have used any of our builds. Put on one zero, their energies agreed within 0.13 meV per atom in nine of ten, but about one magnetic run in fifty ended in another state."}, "notes": ["A learned potential took the relaxation's first steps, and DFT finished it. No distortion of lower symmetry was looked for, except any that an order of spins or orbitals brings, so the crystal may be unstable against one.", "The values with spin–orbit coupling rest on a further run, with no atom moved and the spins started along c. All the others leave it out. In our tests on six compounds, our DFT code and VASP differed by 0.01 eV per atom on average in the coupling's effect on the formation energy.", "The hull is built from a list of measured and predicted phases of these elements, in the same method. Most of those were relaxed by a learned potential and then loosely by DFT, which in a few left the potential's cell as it was.", "In our tests the cohesive energies of 22 transition metals missed by 0.4 eV per atom on average, and a compound carries its elements' errors in proportion.", "Without spin–orbit coupling, which lowers free atoms of Tl, Pb, Bi and Po, the cohesive energy is too high.", "The states at the Fermi level are averaged over about 0.1 eV.", "A label such as Ti1 counts that element's sites, in the structure's order.", "The formation energy is relative to ω-Ti (lower in r²SCAN than its usual form), hcp Zn and rhombohedral Bi.", "Our list of phases has no other structure of this formula, so none was compared."], "caution": "Some of these results are doubtful; see the notes after them.", "structure": {"cell": {"a": 5.84, "c": 4.778}, "sites": [["Ti", "3j", 0.5053, 0.4947, 0], ["Ti", "3k", 0.8339, 0.1661, 0.5], ["Zn", "1a", 0, 0, 0], ["Bi", "1d", "1/3", "2/3", 0.5]], "relaxed_in": "r²SCAN", "before_relaxation": {"source": "a calculated one from the Alexandria database", "space_group": "P-6m2", "cell": {"a": 5.847, "c": 4.76}, "sites": [["Ti", "3j", 0.5038, 0.4962, 0], ["Ti", "3k", 0.833, 0.167, 0.5], ["Zn", "1a", 0, 0, 0], ["Bi", "1d", "1/3", "2/3", 0.5]]}}, "values": {"formation_energy_eV_per_atom": -0.105, "energy_above_hull_meV_per_atom": 57, "cohesive_energy_eV_per_atom": 4.09, "band_gap_eV": 0.0, "states_at_fermi_level_per_eV_per_atom": 0.6, "unenhanced_sommerfeld_coefficient_mJ_per_K2_per_mol_of_atoms": 1.42, "density_g_per_cm3": 6.61, "volume_Å3_per_atom": 17.64, "magnetic_order": "ferrimagnetic", "kind_of_order_is_decided_in_this_method": true, "net_moment_μB_per_formula_unit": 0.32, "formation_energy_with_spin_orbit_eV_per_atom": -0.089, "band_gap_with_spin_orbit_eV": 0.0, "states_at_fermi_level_with_spin_orbit_per_eV_per_atom": 0.59, "dimensions_of_bonding": 3, "is_polar": false, "nearest_neighbours_Å": {"Ti–Ti": 2.83, "Ti–Bi": 2.92, "Ti–Zn": 2.92}, "neighbours": {"Ti1": "8 Ti (2 at 2.83, 4 at 2.91 and 2 at 3.01 Å), 2 Zn at 2.92 Å and 2 Bi at 2.95 Å [anticuboctahedron]", "Ti2": "8 Ti (6 at 2.91 and 2 at 2.93 Å), 2 Bi at 2.92 Å and 2 Zn at 2.92 Å [anticuboctahedron]", "Zn": "12 Ti at 2.92 Å [anticuboctahedron]", "Bi": "12 Ti (6 at 2.92 and 6 at 2.95 Å) [anticuboctahedron]"}, "lowest_mixture_of_other_formulas": [{"formula": "Ti3Bi", "space_group": "C2/m", "share_of_atoms": 0.5, "formation_energy_eV_per_atom": -0.189, "structure_is_from": "our own calculations"}, {"formula": "Ti2Zn", "space_group": "I4/mmm", "share_of_atoms": 0.375, "formation_energy_eV_per_atom": -0.18, "structure_is_from": "the Materials Project"}, {"formula": "Ti", "share_of_atoms": 0.125}], "energy_above_that_mixture_meV_per_atom": 57}, "notes_on_the_results": {"notes": ["DFT often gives a metal weak moments that the real one lacks, so this one's may not be real."]}, "run_times": {"relaxation_and_ground_state": ["The learned potential PET-MAD, first guess at the structure, which DFT may not use (8 atoms): 11 s on 4 vCPUs (AMD EPYC).", "Our DFT code, r²SCAN single point, 5 runs (8 atoms): from 12 s (288 k-points, light settings) to 69 s (891 k-points, spin-polarised) on 4 vCPUs (Intel Xeon), summing to 2.7 min.", "Our DFT code, r²SCAN relaxation, 2 runs (8 atoms, 392 k-points, 5 steps): 33 to 36 s each on 4 vCPUs (Intel Xeon).", "Our DFT code, r²SCAN relaxation (8 atoms, 392 k-points, spin-polarised, 7 steps): 29 s on 16 vCPUs (Intel Xeon).", "Our DFT code, r²SCAN single point (8 atoms, 288 k-points, spin-polarised, light settings): 5.1 min on 4 vCPUs (Intel Xeon).", "Our DFT code, r²SCAN single point with band energies (8 atoms, 891 k-points, bands at 148 k-points, spin-polarised): 50 s on 16 vCPUs (Intel Xeon).", "Our DFT code, r²SCAN single point with density of states (8 atoms, 150 k-points, 1,200-point k-mesh for the density of states, spin-polarised): 37 s on 4 vCPUs (Intel Xeon).", "Our DFT code, r²SCAN+SOC single point with density of states (8 atoms, 150 k-points, 1,200-point k-mesh for the density of states): 18 s on 16 vCPUs (AMD EPYC).", "Together these used 65 vCPU-minutes."]}}